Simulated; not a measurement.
{"formula": "C6H4CuN5", "space_group": "P-1", "property": "relaxed structure and formation energy", "method": {"name": "r²SCAN+rVV10", "program": "dft", "known_error": "On molecular and organic crystals with hydrogen in our tests, none with a Hubbard U, it put 14 formation energies 0.1 eV per atom below their measured enthalpies, and made volumes 5% too small, on average. Its competing phases and elements may have used one too. Put on one zero, their energies agreed within 0.13 meV per atom in nine of ten, but about one magnetic run in fifty ended in another state."}, "notes": ["The hull is built from a list of measured and predicted phases of these elements, in the same method. Most of those were relaxed by a learned potential and then loosely by DFT, which in a few left the potential's cell as it was.", "In our tests the cohesive energies of 22 transition metals missed by 0.4 eV per atom on average, and a compound carries its elements' errors in proportion.", "The formation energy leaves out zero-point energy, which matters with so much hydrogen.", "An organic compound can lie far above the hull and still keep, since its bonds change only over high barriers.", "The groups are judged by their atoms' distances, and leave out bonds to metals.", "A label such as C1 counts that element's sites, in the structure's order.", "The formation energy is relative to fcc Cu, graphite, N₂ molecules and H₂ molecules.", "Our list of phases has no other structure of this formula, so none was compared.", "The gap in r²SCAN+rVV10 is typically 20 to 30% too narrow, by our tests."], "values": {"formation_energy_eV_per_atom": 0.125, "energy_above_hull_meV_per_atom": 272, "cohesive_energy_eV_per_atom": 5.11, "band_gap_eV": 1.9, "gap_is_direct": false, "least_direct_gap_eV": 1.93, "density_g_per_cm3": 2.19, "volume_Å3_per_atom": 9.96, "magnetic_order": "none", "covalent_groups_of_non_metals_per_formula_unit": {"C6H4N5": 1}, "dimensions_of_bonding": 2, "is_polar": false, "nearest_neighbours_Å": {"C–H": 1.08, "C–N": 1.33, "N–N": 1.33, "C–C": 1.38, "Cu–N": 1.98}, "neighbours": {"Cu": "4 N (2 at 1.98, 1 at 2.02 and 1 at 2.05 Å) [CuN₄, with angles of 91 to 127°]", "C1": "3 C (1 at 1.39, 1 at 1.40 and 1 at 1.46 Å)", "C2 and C4": "1 H at 1.08 to 1.09 Å, 1 N at 1.33 to 1.35 Å and 1 C at 1.38 to 1.40 Å (N–C–C 123°)", "C3": "2 N at 1.33 and 1.35 Å and 1 C at 1.46 Å", "C5 and C6": "1 H at 1.08 Å and 2 C at 1.38 to 1.39 Å (C–C–C 118 to 119°)", "N1": "1 N at 1.34 Å, 1 C at 1.35 Å (N–N–C 105°) and 1 Cu at 2.02 Å", "N2": "2 C at 1.33 and 1.35 Å (118° apart) and 1 Cu at 2.05 Å", "N3 and N5": "2 N at 1.33 to 1.34 Å (109 to 110° apart) and 1 Cu at 1.98 Å", "N4": "1 N at 1.33 Å and 1 C at 1.33 Å (N–N–C 106°)", "H1, H2, H3 and H4": "1 C at 1.08 to 1.09 Å"}, "shortest_distances_of_other_pairs_Å": {"Cu–Cu": 3.63}, "lowest_mixture_of_other_formulas": [{"formula": "C3H6N6", "space_group": "P2_1/c", "share_of_atoms": 0.625, "formation_energy_eV_per_atom": -0.23}, {"formula": "C", "share_of_atoms": 0.25}, {"formula": "N2", "space_group": "P4_2/mnm", "share_of_atoms": 0.062, "formation_energy_eV_per_atom": -0.047, "structure_is_from": "the Materials Project"}, {"formula": "Cu", "share_of_atoms": 0.062}], "energy_above_that_mixture_meV_per_atom": 272}, "measured": ["Measured at an unlisted temperature: a = 5.813 Å, b = 7.962 Å, c = 8.207 Å, α = 67.80°, β = 74.78° and γ = 83.26° (Inorganic Chemistry, 2013; COD 4331745). The relaxed volume is 6.1% smaller. In the measured cell, the relaxed fractional coordinates put every atom but H within 0.10 Å of its measured place, and every H within 0.28 Å. A measured place of H is often rough, above all where it was found with X-rays, which hardly see H and put it too near the atom that it is bonded to.", "Measured: volume 10.60 Å³/atom (293 K, diffraction)."], "structure": {"cell": {"a": 5.751, "b": 7.613, "c": 7.973, "alpha": 69.9, "beta": 76.37, "gamma": 84.86}, "sites": [["Cu", "2i", 0.2261, 0.3663, 0.1181], ["C", "2i", 0.0476, 0.0711, 0.6925], ["C", "2i", 0.1393, 0.6389, 0.5525], ["C", "2i", 0.1613, 0.9103, 0.806], ["C", "2i", 0.1756, 0.1623, 0.515], ["C", "2i", 0.1838, 0.8676, 0.2534], ["C", "2i", 0.2767, 0.7186, 0.3782], ["N", "2i", 0.0575, 0.7464, 0.9158], ["N", "2i", 0.0844, 0.302, 0.3933], ["N", "2i", 0.2382, 0.6358, 0.9742], ["N", "2i", 0.3962, 0.9031, 0.796], ["N", "2i", 0.4408, 0.7314, 0.9016], ["H", "2i", 0.2063, 0.5242, 0.6554], ["H", "2i", 0.2895, 0.9358, 0.1178], ["H", "2i", 0.3541, 0.1151, 0.4669], ["H", "2i", 0.4556, 0.6665, 0.3396]], "relaxed_in": "r²SCAN+rVV10", "before_relaxation": {"source": "a measured one from the Crystallography Open Database", "space_group": "P-1", "cell": {"a": 5.813, "b": 7.962, "c": 8.207, "alpha": 67.8, "beta": 74.78, "gamma": 83.26}, "sites": [["Cu", "2i", 0.2272, 0.3695, 0.1168], ["C", "2i", 0.0391, 0.0682, 0.694], ["C", "2i", 0.1461, 0.6433, 0.5401], ["C", "2i", 0.1547, 0.9053, 0.8048], ["C", "2i", 0.1631, 0.1593, 0.5181], ["C", "2i", 0.186, 0.8737, 0.2476], ["C", "2i", 0.2811, 0.7247, 0.367], ["N", "2i", 0.0541, 0.745, 0.9117], ["N", "2i", 0.0749, 0.3009, 0.3999], ["N", "2i", 0.2341, 0.6363, 0.9706], ["N", "2i", 0.3877, 0.8998, 0.7948], ["N", "2i", 0.4342, 0.7296, 0.9001], ["H", "2i", 0.212, 0.5444, 0.6196], ["H", "2i", 0.2741, 0.9325, 0.1303], ["H", "2i", 0.3175, 0.1192, 0.4801], ["H", "2i", 0.4335, 0.6806, 0.3306]]}}, "notes_on_the_results": {"notes": ["DFT reaches this structure both by itself and after a learned potential has taken the relaxation's first steps. No distortion of lower symmetry was looked for, except any that an order of spins or orbitals brings, so the crystal may be unstable against one.", "Its volume ends 6% smaller than in the measured structure from which it began. The calculation leaves out thermal and zero-point expansion.", "The strongest bonds, judged by their lengths, form layers, and the shortest contact between those is H–H at 2.32 Å. Between atoms other than H it is C–C at 3.19 Å.", "The relaxed crystal is itself among the listed phases, and the Materials Project or the COD lists a sample in its space group.", "No moments survive from a start with parallel spins.", "The band gap is indirect, from the zone-boundary point k = (0.5, 0, 0) to a point near k = (−0.41, 0.49, 0.23). The least direct gap lies at a point near k = (0.53, 0.46, 0.39). Here k is in the reciprocal axes of the conventional cell."]}, "run_times": {"relaxation_and_ground_state": ["The learned potential PET-MAD, first guess at the structure, which DFT may not use (32 atoms): 19 s on 4 vCPUs (Intel Xeon).", "r²SCAN+rVV10 single point, 2 runs (32 atoms, 36 k-points, spin-polarised): 12 to 17 s each on 16 vCPUs (AMD EPYC).", "r²SCAN+rVV10 relaxation, 4 runs (32 atoms): from 10 s (36 k-points, 2 steps) to 25 s (36 k-points, 13 steps) on 16 vCPUs (AMD EPYC), summing to 69 s.", "r²SCAN+rVV10 single point with band energies, 3 runs (32 atoms, 36 k-points): from 9 s (bands at 30 k-points) to 15 s (bands at 146 k-points) on 16 vCPUs (AMD EPYC), summing to 36 s.", "Together these used 37 vCPU-minutes."]}}